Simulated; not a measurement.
{"formula": "BaSrFe2O6", "space_group": "P4/mmm", "property": "optical response and colour of a metal", "method": {"name": "r²SCAN+U (U = 2.5 eV on Fe)", "program": "dft", "known_error": "In our tests on 21 metals, its reflectance near 633 nm missed the measured one by 4 percentage points in the median, but by 19 to 28 in copper, TiN and AuAl₂, and in an earlier test by 38 in VN."}, "notes": ["The spectrum is that of independent particles, without local fields or spin–orbit coupling. The free electrons' damping isn't calculated, but taken as 0.1 eV. The transitions between bands are smeared by 0.1 eV, and their lifetimes, which would smooth peaks and dips, are left out.", "A reflectance is a flat surface's at normal incidence, and the colour is that of its mirror reflection in daylight. They and ε are means over polarisations. The film is free-standing and has that mean ε, and the sunlight is AM1.5G. The sphere is far smaller than the wavelength, and a value for a range is a mean over photon energy.", "These are the figures of the magnetic order that is given, and can change much with that order. The plasma energy and colour can be far off if the moments are false.", "The lowest plasmon is taken as the first energy at which ε₁ rises through zero with an ε₂ under 2, or under 5 if that zero is sharp. The strongest peak of energy loss can lie far higher.", "The remaining notes are on the crystal's structure and ground state.", "r²SCAN+U can choose the wrong magnetic order, or give one to a crystal that really has none."], "caution": "The crystal's structure or ground state is in some doubt; see the notes after the results.", "structure": {"cell": {"a": 3.906, "c": 7.809}, "sites": [["Ba", "1a", 0, 0, 0], ["Sr", "1b", 0, 0, 0.5], ["Fe", "2h", 0.5, 0.5, 0.2546], ["O", "1c", 0.5, 0.5, 0], ["O", "1d", 0.5, 0.5, 0.5], ["O", "4i", 0, 0.5, 0.2595]], "relaxed_in": "r²SCAN+U (U = 2.5 eV on Fe)", "starting_structure": "a calculated one from the Alexandria database"}, "values": {"unscreened_plasma_energy_of_free_electrons_eV": 3.26, "polarisation_of_plasmon_and_onset": "none, as they are those of the mean ε", "lowest_plasmon_eV": 4.11, "interband_onset_eV": null, "width_of_clear_window_above_plasmon_eV": 0.0, "reflectance_percent": {"450 nm": 36, "550 nm": 27, "633 nm": 25, "650 nm": 25}, "permittivity_at_633_nm": {"ε1": 3.7, "ε2": 5.3}, "interband_ε2": {"0.5 eV": 5.3, "0.75 eV": 6.4, "1 eV": 8.2, "1.25 eV": 5.7, "1.5 eV": 4.0, "2 eV": 5.0, "3 eV": 8.9, "5 eV": 0.73}, "colour_CIELAB": {"L*": 58, "a*": 2, "b*": -12, "C*": 13}, "sunlight_absorbed_by_an_opaque_piece_percent": 64, "daylight_through_a_10_nm_film_percent": 56, "width_of_hyperbolic_range_eV": 0.0, "absorption_of_a_small_sphere_in_water_um2_per_um3": {"400 to 700 nm": 18, "700 to 1350 nm": 15}, "mean_interband_ε2_from_800_to_2500_nm": 6.2}, "ground_state": {"method": "r²SCAN+U", "program": "dft", "energy_above_hull_meV_per_atom": 26, "magnetic_order": "ferromagnetic"}, "notes_on_the_results": {"notes": ["The free electrons' plasma energy is 3.26 eV (3.3 across c and 3.2 along c). The mean ε₁ first rises through zero at 1.38 eV, but with an ε₂ of 4.8 that is too damped to count as a plasmon. With such a loss a zero counts only if its width is under a fifth of its energy, and this one's width is 0.65 eV. The lowest zero that is sharp, or has little loss, is the plasmon at 4.11 eV. By axis, the lowest plasmons are: 4.12 eV (a zero at 1.38 eV is too damped) across c and 4.09 eV (a zero at 1.37 eV is too damped) along c.", "Up to 8 eV, the mean ε₂ of the transitions between bands has local peaks of 8.4 at 1.0 eV, 10 at 2.9 eV and 3.6 at 6.0 eV. It is already over 1 at 0.3 eV, the lowest energy that is looked at, so no onset is given. But it falls under 1 higher up. Counting only energies below 5 eV, it stays there longest from 4.67 eV, and that stretch ends at 5.53 eV. It is over 1 at the plasmon, so no clear window, in which it would stay under 1, opens there.", "Between 0.5 and 5 eV, a small sphere of it in water absorbs with its most prominent peak at 3.68 eV, where its cross-section for each volume is 101 μm² per μm³ and ε is −1.9 + 2.6i for the polarisation that absorbs most. The sphere's plasmon needs ε₁ near −3.5 and a small ε₂.", "From 2.99 eV to 3.06 eV, ε₁ is negative for one polarisation and positive for another. But to count as hyperbolic it has to be larger in size than ε₂ in both, and no such range is 0.05 eV wide. Within that stretch it comes nearest at 3.02 eV, where ε is −0.20 + 8.9i across c and 0.18 + 8.6i along c.", "The remaining notes are on the crystal's structure and ground state.", "The Fe ions lie on a symmetry axis and, by a rough count from the net moment, may have their d level partly filled, and no run started from a Jahn–Teller distortion that alternates from ion to ion. So r²SCAN+U could have missed a gap that needs such a distortion, or an order of the orbitals or charges.", "The crystal comes out as a metal with its U, which suits insulators: a U favours moments, and an order of charges or orbitals that would open a gap can be missed."]}, "run_times": {"this_property": ["r²SCAN+U single point with independent-particle optics (10 atoms, 784 k-points, 196-point k-mesh for the optics, 109 bands, k·p interpolation between the k-points, spin-polarised): 35 s on 16 vCPUs (AMD EPYC)."]}}